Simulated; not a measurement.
{"formula": "La7AuBr12", "space_group": "P-1", "property": "electric field gradients and quadrupole couplings", "method": {"name": "r²SCAN+rVV10", "program": "dft", "known_error": "These runs use the DFT code's usual PAW data, as the ground state did."}, "notes": ["The gradients are for atoms at rest. Vzz is the tensor's principal value of largest size. A coupling is the size of eQVzz/h, for the isotope's tabulated quadrupole moment Q (Stone, IAEA, INDC(NDS)-0833, 2021). A site's number counts its element's sites in the structure's order.", "Spin–orbit coupling is left out, which can move the gradients at and beside Au. In our tests it moved some heavy elements' by next to nothing, and Bi's in Bi₂Se₃ by over half.", "The gradients are those of the magnetic state, whose order, uneven filling of the orbitals or slight distortion can give a site a gradient or an asymmetry that the structure's symmetry forbids. Where it makes a site's atoms differ, the largest is given. An NQR line leaves out the hyperfine field of that order, which would split it.", "The remaining notes are on the crystal's structure and ground state.", "r²SCAN+rVV10 can choose the wrong magnetic order, or give one to a crystal that really has none."], "caution": "Some of these results are doubtful; see the notes after them.", "structure": {"cell": {"a": 9.567, "b": 9.636, "c": 9.667, "alpha": 108.08, "beta": 109.09, "gamma": 110.2}, "sites": [["La", "1a", 0, 0, 0], ["La", "2i", 0.1515, 0.4461, 0.3751], ["La", "2i", 0.3688, 0.1574, 0.4615], ["La", "2i", 0.4298, 0.3534, 0.1473], ["Au", "1h", 0.5, 0.5, 0.5], ["Br", "2i", 0.0019, 0.912, 0.6657], ["Br", "2i", 0.0913, 0.349, 0.0209], ["Br", "2i", 0.1985, 0.5719, 0.7258], ["Br", "2i", 0.275, 0.802, 0.4253], ["Br", "2i", 0.3459, 0.0075, 0.1199], ["Br", "2i", 0.4368, 0.288, 0.8154]], "relaxed_in": "r²SCAN+rVV10", "starting_structure": "a calculated one from the Alexandria database"}, "values": {"sites": {"La1": {"Vzz_1e21_V_per_m2": 4.02, "asymmetry": 0.2, "isotope": "139La", "quadrupole_coupling_size_MHz": 20.0, "highest_NQR_line_MHz": 4.28}, "La2": {"Vzz_1e21_V_per_m2": -8.38, "asymmetry": 0.57, "isotope": "139La", "quadrupole_coupling_size_MHz": 41.7, "highest_NQR_line_MHz": 8.64}, "La3": {"Vzz_1e21_V_per_m2": -8.11, "asymmetry": 0.48, "isotope": "139La", "quadrupole_coupling_size_MHz": 40.4, "highest_NQR_line_MHz": 8.45}, "La4": {"Vzz_1e21_V_per_m2": -6.84, "asymmetry": 0.6, "isotope": "139La", "quadrupole_coupling_size_MHz": 34.1, "highest_NQR_line_MHz": 7.02}, "Au": {"Vzz_1e21_V_per_m2": 24.4, "asymmetry": 0.11, "Vzz_axis": "at 50° to its shortest bond (to La)", "isotope": "197Au", "quadrupole_coupling_size_MHz": 322, "highest_NQR_line_MHz": 161}, "Br1": {"Vzz_1e21_V_per_m2": -2.43, "asymmetry": 0.11, "isotope": "79Br", "quadrupole_coupling_size_MHz": 18.1, "highest_NQR_line_MHz": 9.07}, "Br2": {"Vzz_1e21_V_per_m2": -2.93, "asymmetry": 0.44, "isotope": "79Br", "quadrupole_coupling_size_MHz": 21.9, "highest_NQR_line_MHz": 11.3}, "Br3": {"Vzz_1e21_V_per_m2": -8.12, "asymmetry": 0.9, "isotope": "79Br", "quadrupole_coupling_size_MHz": 60.6, "highest_NQR_line_MHz": 34.2}, "Br4": {"Vzz_1e21_V_per_m2": -8.92, "asymmetry": 0.77, "isotope": "79Br", "quadrupole_coupling_size_MHz": 66.6, "highest_NQR_line_MHz": 36.4}, "Br5": {"Vzz_1e21_V_per_m2": -3.21, "asymmetry": 0.51, "isotope": "79Br", "quadrupole_coupling_size_MHz": 24.0, "highest_NQR_line_MHz": 12.5}, "Br6": {"Vzz_1e21_V_per_m2": -8.28, "asymmetry": 0.82, "isotope": "79Br", "quadrupole_coupling_size_MHz": 61.8, "highest_NQR_line_MHz": 34.2}}}, "ground_state": {"method": "r²SCAN+rVV10", "program": "dft", "energy_above_hull_meV_per_atom": 43, "magnetic_order": "antiferromagnetic"}, "notes_on_the_results": {"notes": ["By Löwdin's projections in the DFT code, Au's d orbitals hold 9.35 electrons, and dxy + dx²−y² − (dxz + dyz)/2 − dz² is −0.01, with z along the axis of Vzz. These counts move charge from anions to cations, so they compare only between sites with like neighbours, and to about 0.03 electron. A positive imbalance makes Vzz more positive, but uneven p orbitals, which aren't counted, often outweigh it.", "The gradient at Au is less sure than the known error says. Those of linear gold(I) were 11 to 38% too small, and those of square-planar gold(III) up to 1.9 mm/s off, most of all where the measured one is near zero.", "Where the asymmetry is near 1, Vzz's sign and axis say little.", "The remaining notes are on the crystal's structure and ground state.", "The crystal's relaxation began in space group R-3 with 20 atoms in the primitive cell, and didn't keep that symmetry.", "The ground state's band edges weren't searched for again with spin–orbit coupling, so its gap with that may be too wide.", "In r²SCAN+rVV10, a gap as narrow as this crystal's is often half the real one, or less."]}, "run_times": {"this_property": ["r²SCAN+rVV10 single point with electric field gradients (40 atoms, 32 k-points, spin-polarised): 7.7 min on 16 vCPUs (Intel Xeon).", "r²SCAN+rVV10 single point (40 atoms, 32 k-points, spin-polarised): 9.6 min on 16 vCPUs (Intel Xeon).", "Together these used 4.6 vCPU-hours."]}}